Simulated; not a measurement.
{"series": "CHCHCHCO* → CCHCHCO* + H*, on the clean faces of conductors", "what_changes": "the face", "about": "These values are gathered from the members' own records, and the series may have further members that aren't given here. A pair of members is compared in the methods that have both. The methods disagree on it if two put it in opposite orders, each by more than any stated margin, and it's otherwise too close to tell if one is within that margin. Signs are counted likewise. A percentage is null where the mean size is within the margin. Agreement between methods doesn't show that they're right.", "quantities": [{"quantity": "the reaction's energy, in eV", "methods_and_checks": ["Plane-wave PAW DFT. rev-vdW-DF2 made the structures and vibrations, from starts that learned potentials proposed, and r²SCAN+rVV10, optB88-vdW and RPBE are single points on those structures. optB88-vdW is close kin to rev-vdW-DF2, so their agreement shows little, and RPBE has no dispersion, so it binds large fragments too weakly. A star marks what is adsorbed. Each fragment is alone in its cell on a clean face, where a film that grows is crowded and rough. Energies are electronic, with no zero-point energy unless they say so. Against 9 binding energies of H, O and small molecules on Ru, Rh and Ir, derived from measurements, the mean absolute error was 0.33 eV (29% of the mean size) in rev-vdW-DF2, 0.49 (43%) in r²SCAN+rVV10, 0.33 (29%) in optB88-vdW and 0.29 (25%) in RPBE. In rev-vdW-DF2, all of them were too strong. RPBE's error is mostly that of NH₃ and two alkanes, which it binds too weakly or not at all. In rev-vdW-DF2, 7 differences between them of over 0.2 eV (0.61 on average) were 25% off, and 100% had the right sign. So rev-vdW-DF2 missed our pass mark (0.2 eV and 25%, with differences under 50% off and 85% right in sign). Trends between faces are barely tested. No measured case had a halogen, a precursor or a large ligand, or was on Mo or a compound."], "members": [{"member": "Rh(111)", "rev-vdW-DF2": -0.3, "r²SCAN+rVV10": -0.36, "optB88-vdW": -0.26, "RPBE": -0.27}, {"member": "Ru(0001)", "rev-vdW-DF2": -0.36, "r²SCAN+rVV10": -0.41, "optB88-vdW": -0.34, "RPBE": -0.34}], "agreement": {"margin": 0.05, "all methods but RPBE": {"on_each_member's_sign": {"agree": 2, "disagree": 0}, "on_each_pair's_order": {"agree": 0, "disagree": 0, "too_close_to_tell": 1}}, "all methods": {"on_each_member's_sign": {"agree": 2, "disagree": 0}, "on_each_pair's_order": {"agree": 0, "disagree": 0, "too_close_to_tell": 1}}, "r²SCAN+rVV10 against rev-vdW-DF2": {"on_each_member's_sign": {"agree": 2, "disagree": 0}, "on_each_pair's_order": {"agree": 0, "disagree": 0, "too_close_to_tell": 1}, "mean_difference": -0.055, "mean_absolute_difference_as_percent_of_the_mean_size": 16.7, "mean_absolute_difference_in_changes_between_members_as_percent_of_their_mean_size": 16.7}, "optB88-vdW against rev-vdW-DF2": {"on_each_member's_sign": {"agree": 2, "disagree": 0}, "on_each_pair's_order": {"agree": 1, "disagree": 0}, "mean_difference": 0.03, "mean_absolute_difference_as_percent_of_the_mean_size": 9.1, "mean_absolute_difference_in_changes_between_members_as_percent_of_their_mean_size": 33.3}, "RPBE against rev-vdW-DF2": {"on_each_member's_sign": {"agree": 2, "disagree": 0}, "on_each_pair's_order": {"agree": 1, "disagree": 0}, "mean_difference": 0.025, "mean_absolute_difference_as_percent_of_the_mean_size": 7.6, "mean_absolute_difference_in_changes_between_members_as_percent_of_their_mean_size": 16.7}}}, {"quantity": "the barrier, as the rise from the reactants to the highest of them, the top and the products, in eV", "methods_and_checks": ["Plane-wave PAW DFT. rev-vdW-DF2 made the structures and vibrations, from starts that learned potentials proposed, and r²SCAN+rVV10, optB88-vdW and RPBE are single points on those structures. optB88-vdW is close kin to rev-vdW-DF2, so their agreement shows little, and RPBE has no dispersion, so it binds large fragments too weakly. A star marks what is adsorbed. Each fragment is alone in its cell on a clean face, where a film that grows is crowded and rough. Energies are electronic, with no zero-point energy unless they say so. Against 15 barriers of small molecules on Ru, Rh, Ir and NiAl, derived from measurements (three are those of functionals that match molecular beams, one of them RPBE), the mean absolute error was 0.41 eV (46% of the mean size) in rev-vdW-DF2, 0.50 (55%) in r²SCAN+rVV10, 0.35 (39%) in optB88-vdW and 0.16 (18%) in RPBE. On average rev-vdW-DF2 put the 7 from the gas 0.56 eV (77%) too low, the 5 splittings on the surface 0.29 eV (31%) too low and the 3 recombinations 0.28 eV (22%) too high. In rev-vdW-DF2, 29 differences between them of over 0.2 eV (0.87 on average) were 58% off, and 86% had the right sign. So rev-vdW-DF2 missed our pass mark (0.2 eV and 25%, with differences under 50% off and 85% right in sign). RPBE met it. Trends between faces are barely tested. No measured case had a halogen, a precursor or a large ligand, or was on Mo or a silicide."], "members": [{"member": "Rh(111)", "rev-vdW-DF2": 0.29, "r²SCAN+rVV10": 0.28, "optB88-vdW": 0.34, "RPBE": 0.33}, {"member": "Ru(0001)", "rev-vdW-DF2": 0.26, "r²SCAN+rVV10": 0.26, "optB88-vdW": 0.29, "RPBE": 0.28}], "agreement": {"margin": 0.05, "all methods but RPBE": {"on_each_member's_sign": {"agree": 2, "disagree": 0}, "on_each_pair's_order": {"agree": 0, "disagree": 0, "too_close_to_tell": 1}}, "all methods": {"on_each_member's_sign": {"agree": 2, "disagree": 0}, "on_each_pair's_order": {"agree": 0, "disagree": 0, "too_close_to_tell": 1}}, "r²SCAN+rVV10 against rev-vdW-DF2": {"on_each_member's_sign": {"agree": 2, "disagree": 0}, "on_each_pair's_order": {"agree": 0, "disagree": 0, "too_close_to_tell": 1}, "mean_difference": -0.005, "mean_absolute_difference_as_percent_of_the_mean_size": 1.8, "mean_absolute_difference_in_changes_between_members_as_percent_of_their_mean_size": null}, "optB88-vdW against rev-vdW-DF2": {"on_each_member's_sign": {"agree": 2, "disagree": 0}, "on_each_pair's_order": {"agree": 0, "disagree": 0, "too_close_to_tell": 1}, "mean_difference": 0.04, "mean_absolute_difference_as_percent_of_the_mean_size": 14.5, "mean_absolute_difference_in_changes_between_members_as_percent_of_their_mean_size": null}, "RPBE against rev-vdW-DF2": {"on_each_member's_sign": {"agree": 2, "disagree": 0}, "on_each_pair's_order": {"agree": 0, "disagree": 0, "too_close_to_tell": 1}, "mean_difference": 0.03, "mean_absolute_difference_as_percent_of_the_mean_size": 10.9, "mean_absolute_difference_in_changes_between_members_as_percent_of_their_mean_size": null}}}]}